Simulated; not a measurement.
{"formula": "Rb2PbBi2", "space_group": "C2/m", "property": "relaxed structure and formation energy", "method": {"name": "r²SCAN+rVV10", "program": "our DFT code"}, "notes": ["A learned potential took the relaxation's first steps, and DFT finished it. No distortion of lower symmetry was looked for, except any that an order of spins or orbitals brings, so the crystal may be unstable against one.", "The hull is built from a list of measured and predicted phases of these elements, in the same method. Most of those were relaxed by a learned potential and then loosely by DFT, which in a few left the potential's cell as it was.", "Without spin–orbit coupling, which lowers free atoms of Tl, Pb, Bi and Po, the cohesive energy is too high.", "A label such as Rb1 counts that element's sites, in the structure's order.", "The formation energy is relative to bcc Rb, fcc Pb and rhombohedral Bi.", "Our list of phases has no other structure of this formula, so none was compared.", "Without spin–orbit coupling, the gap in r²SCAN+rVV10 of a compound of Pb, Bi or Po can be far wider than the real one, as it is in PbTe and Bi₂Te₃.", "With spin–orbit coupling a gap in r²SCAN+rVV10 is usually too narrow, so it needn't be nearer the real one than the gap without."], "caution": "Some of these results are doubtful; see the notes after them.", "values": {"formation_energy_eV_per_atom": -0.4, "energy_above_hull_meV_per_atom": 19, "cohesive_energy_eV_per_atom": 2.37, "band_gap_eV": 0.19, "gap_is_direct": false, "least_direct_gap_eV": 0.28, "density_g_per_cm3": 6.53, "volume_Å3_per_atom": 40.48, "magnetic_order": "none", "formation_energy_with_spin_orbit_eV_per_atom": -0.415, "band_gap_with_spin_orbit_eV": 0.0, "states_at_fermi_level_with_spin_orbit_per_eV_per_atom": null, "dimensions_of_bonding": 3, "is_polar": false, "nearest_neighbours_Å": {"Bi–Bi": 3.07, "Pb–Bi": 3.11, "Rb–Bi": 3.67, "Rb–Pb": 3.79}, "neighbours": {"Rb1": "4 Pb (1 at 3.79, 1 at 3.92 and 2 at 4.01 Å), 7 Bi at 3.80 to 4.30 Å and 3 Rb (1 at 4.17, 1 at 4.28 and 1 at 4.44 Å)", "Rb2": "6 Bi at 3.67 to 3.98 Å, 7 Rb at 3.96 to 4.81 Å and 2 Pb at 4.11 Å", "Pb": "4 Bi (2 at 3.11 and 2 at 3.41 Å) and 6 Rb at 3.79 to 4.11 Å", "Bi1": "3 Pb (1 at 3.11 and 2 at 3.41 Å), 1 Bi at 3.12 Å and 6 Rb at 3.67 to 4.30 Å", "Bi2": "1 Bi at 3.07 Å, 1 Pb at 3.11 Å (Bi–Bi–Pb 106°) and 7 Rb at 3.77 to 3.98 Å"}, "lowest_mixture_of_other_formulas": [{"formula": "RbPbBi", "space_group": "C222_1", "share_of_atoms": 0.6, "formation_energy_eV_per_atom": -0.377, "structure_is_from": "our own calculations"}, {"formula": "RbBi", "space_group": "P2_1/c", "share_of_atoms": 0.4, "formation_energy_eV_per_atom": -0.483, "structure_is_from": "the Materials Project"}], "energy_above_that_mixture_meV_per_atom": 19}, "structure": {"cell": {"a": 12.944, "b": 5.918, "c": 11.935, "beta": 117.69}, "sites": [["Rb", "4i", 0.0039, 0, 0.1764], ["Rb", "4i", 0.1726, 0, 0.5962], ["Pb", "4i", 0.2831, 0, 0.1464], ["Bi", "4i", 0.3642, 0, 0.9387], ["Bi", "4i", 0.4748, 0, 0.6135]], "relaxed_in": "r²SCAN+rVV10", "before_relaxation": {"source": "a calculated one from the Alexandria database", "space_group": "C2/m", "cell": {"a": 13.364, "b": 5.95, "c": 12.338, "beta": 118.8}, "sites": [["Rb", "4i", 0.0072, 0, 0.1813], ["Rb", "4i", 0.1744, 0, 0.5976], ["Pb", "4i", 0.2818, 0, 0.141], ["Bi", "4i", 0.3652, 0, 0.9404], ["Bi", "4i", 0.4788, 0, 0.6132]]}}, "notes_on_the_results": {"notes": ["The values with spin–orbit coupling rest on a further run, with no atom moved. All the others leave it out. In our tests on six compounds, our DFT code and VASP differed by 0.01 eV per atom on average in the coupling's effect on the formation energy. Its states at the Fermi level have no value with spin–orbit coupling, since the mesh of k-points doesn't resolve so few.", "With a gap as narrow as this crystal's, r²SCAN+rVV10 can put the wrong valley lowest, as it does in Ge.", "The relaxed crystal is itself among the listed phases, one from Alexandria.", "No moments survive from a start with parallel spins.", "The band gap is indirect, from a point near k = (0.06, 0.5, −0.27) to the zone-boundary point k = (0, 0, 0.5). The least direct gap lies at the zone-boundary point k = (0.5, 0.5, −0.5). Here k is in the reciprocal axes of the conventional cell.", "With spin–orbit coupling it has no gap, as the valence and conduction bands touch."], "on_the_method": {"known_error": "On compounds with a large volume per atom in our tests, it missed measured formation enthalpies by 0.06 eV per atom and volumes by 1.7% on average. Its competing phases and elements may have used any of our builds. Put on one zero, their energies agreed within 0.13 meV per atom in nine of ten, but about one magnetic run in fifty ended in another state."}}, "run_times": {"relaxation_and_ground_state": ["The learned potential PET-MAD, first guess at the structure, which DFT may not use (10 atoms): 23 s on 4 vCPUs (AMD EPYC).", "Our DFT code, r²SCAN+rVV10 single point, 4 runs (10 atoms): from 9 s (30 k-points, light settings) to 21 s (24 k-points, spin-polarised) on 4 vCPUs (Intel Xeon), summing to 57 s.", "Our DFT code, r²SCAN+rVV10 relaxation, 2 runs (10 atoms): 11 s (120 k-points, 2 steps) and 13 s (60 k-points, 8 steps) on 16 vCPUs (Intel Xeon).", "Our DFT code, r²SCAN+rVV10 single point with band energies, 3 runs (10 atoms, 72 k-points): from 7 s (bands at 91 k-points) to 14 s (bands at 30 k-points) on 16 vCPUs, summing to 33 s.", "Our DFT code, r²SCAN+rVV10+SOC single point with band energies (10 atoms, 30 k-points, bands at 10 k-points): 21 s on 16 vCPUs (Intel Xeon).", "Our DFT code, r²SCAN+rVV10+SOC single point with density of states (10 atoms, 60 k-points, 480-point k-mesh for the density of states): 4.9 min on 16 vCPUs (Intel Xeon).", "Together these used 1.7 vCPU-hours."]}}